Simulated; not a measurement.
{"formula": "ZnSe", "space_group": "P6_3mc", "property": "point defect", "of": {"defect": "interstitial Zn"}, "method": {"name": "DD-RSH-CAM supercell at one k-point, with the atoms held where r²SCAN left them after a search in PBEsol, and corrected for its size", "program": "VASP 6.6.1, with our DFT code for the band gap and the permittivities, and pydefect 0.10.1 for the correction", "known_error": "This sort of defect wasn't checked systematically, but donors' levels deeper than 0.1 eV were 0.4 eV from measured ones on average, and anion vacancies' 0.2 eV."}, "notes": ["Charges from +2 to 0 were calculated, in a supercell of 48 atoms whose images lie 10.4 Å apart. There, at one mean-value k-point, away from Γ, VASP relaxed nine defect structures with PBEsol, and then, with r²SCAN, the best at each charge that the defect held. A relaxation stops, often at its first step in the second functional, once it is predicted to gain under 4 meV more in the first or 8 meV in the second, and that gain is counted. One that runs out of steps may have up to 50 meV left. The size correction (after Kumagai and Oba) uses a static permittivity of 9.1 to 9.6 by axis.", "Each charge's spin was chosen in PBEsol, at a k-point that splits degenerate levels, so a higher one may be the true one. Only the nearest neighbours are listed, so longer bonds may be left out.", "The remaining notes are on the crystal's structure and ground state.", "The gap in r²SCAN is typically 20 to 30% too narrow, by our tests."], "caution": "Some of these results are doubtful; see the notes after them.", "structure": {"cell": {"a": 4, "c": 6.57}, "sites": [["Zn", "2b", "1/3", "2/3", 0], ["Se", "2b", "1/3", "2/3", 0.374]], "relaxed_in": "r²SCAN", "starting_structure": "a measured one from the Crystallography Open Database"}, "values": {"host_band_gap_eV": 3.11, "stable_charges": [2, 1, 0], "further_charges_may_be_stable": true, "transition_levels": [{"charges": "+2/+1", "above_valence_band_eV": 1.84, "below_conduction_band_eV": 1.27}, {"charges": "+1/0", "above_valence_band_eV": 2.27, "below_conduction_band_eV": 0.84}]}, "ground_state": {"method": "r²SCAN", "program": "our DFT code", "energy_above_hull_meV_per_atom": 0, "magnetic_order": "none"}, "notes_on_the_results": {"notes": ["VASP then ran DD-RSH-CAM on three of the defect's structures and on the perfect cell, with the atoms held. Those are the states that were stable in r²SCAN or might become so, and the hybrid hasn't tested any other charge. The valence-band top is the perfect cell's highest level, moved by r²SCAN's step from its k-point to the true top, and the gap of 3.1 eV is DD-RSH-CAM's by our DFT code. DD-RSH-CAM's share of exact exchange falls from 100% at short range to 16% at long range, which is the inverse of the crystal's electronic permittivity, and is half way between at 0.4 Å.", "As the Fermi level rises through the gap, the defect's charge goes from +2 to +1, then 0. (+2/+1) lies 1.84 eV above the valence-band top and 1.27 eV below the conduction-band bottom. (+1/0) lies 2.27 eV above the valence-band top and 0.84 eV below the conduction-band bottom. No negative state was found to be stable in the gap.", "Counting from the valence-band top, the study from r²SCAN's energies, in HSE06's gap of 2.5 eV, has (+2/+1) at 1.39 eV; (+1/0) at 1.77 eV. That puts (+2/+1) 1.07 eV and (+1/0) 0.69 eV below HSE06's conduction-band bottom.", "At a charge of +2, it has 3 Se at 2.47 Å and 3 Zn at 2.87 to 2.93 Å. At a charge of +1, with one unpaired electron and 46% of the atoms' spin on one Zn, it has 6 Se at 2.63 to 3.17 Å and 6 Zn at 2.69 to 3.14 Å. At a charge of 0, it has 6 Zn at 2.57 to 3.12 Å and 3 Se at 2.73 to 2.76 Å.", "No run was made at a negative charge, since the search stops where PBEsol shows no level of the defect's own for more electrons, so such a state isn't ruled out.", "Another form of this crystal is 4 meV per atom lower, so this one may be unstable to a distortion that this supercell can't hold."]}, "run_times": {"this_property": ["Our DFT code, r²SCAN DFPT permittivity and Born charges with their ground state (4 atoms, 196 k-points, further k-points of its own for the field's response): 24 s on 4 vCPUs (AMD EPYC).", "Our DFT code, RPA@r²SCAN dielectric matrix at one q-point with its ground state (4 atoms, 2×2×2 k-mesh, 817 empty bands, 150 eV screening cutoff): 24 s on 4 vCPUs (Intel Xeon).", "Our DFT code, DD-RSH-CAM single point (4 atoms, 144 k-points): 19 s on 16 vCPUs (AMD EPYC).", "Our DFT code, r²SCAN single point (4 atoms, 144 k-points): 6 s on 4 vCPUs (AMD EPYC).", "Our DFT code, HSE06 single point (4 atoms, 144 k-points): 9 s on 16 vCPUs (AMD EPYC).", "Our DFT code, r²SCAN single point with band energies (4 atoms, 245 k-points, bands at 4 k-points): 7 s on 4 vCPUs (AMD EPYC).", "Our DFT code, r²SCAN DFPT Γ-point phonons, permittivity and Born charges with their ground state (4 atoms, 196 k-points, further k-points of its own for the field's response): 37 s on 4 vCPUs (AMD EPYC).", "pydefect, finite-size charge corrections, 10 runs: 2 to 3 s each on 4 vCPUs, summing to 24 s.", "Its runs, timed or not, include those on the perfect crystal, and the semilocal search for the defect's structures."]}}